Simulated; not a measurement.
{"formula": "ZrO2", "space_group": "Pca2_1", "property": "a dopant's or impurity's charge states, levels and formation energy", "of": {"defect": "Ru on Zr's site"}, "series": ["Guests on Zr's site in ZrO2 (Pca2_1)", "Ru on Zr's site in different crystals"], "results": {"r²SCAN": {"method": {"name": "r²SCAN supercell at one k-point, searched from several starting structures in PBEsol, corrected for its size, and set against HSE06's band edges", "program": "VASP 6.6.1 for the supercells and the alignment of the band edges, and our DFT code for the host's permittivities, gap in HSE06 and competing phases, with our own scripts for the search, the relaxations and the size correction", "known_error": "As it's run here, against 33 measured levels of 4d and 5d metals on a site (21 in Si or Ge), this method was 0.18 eV off on average, or 14% of the gap (35% at worst), and mostly too high, where guessing mid-gap is 26% off. Any that it didn't find in the gap (5) count as at its edge. That passed our mark. The tests of the method as it's run here weren't blind: the calculation, and our rules for which values count, were refined after results on those cases had been seen, though nothing was fitted to them. Formation energies were checked only for 8 interstitial 3d metals in Si, and were 0.43 eV (16%) from measured ones on average, and mostly too low.", "formation_energies": "They are VASP's, all lowered by 0.14 eV, which is our DFT code's difference from it on single points at a charge of 0, each with its own elements. That is because VASP's PAW files here are lighter. At a charge of +4 the shifted energy still lies about 0.18 eV above our DFT code's."}, "values": {"host_band_gap_in_HSE06_eV": 5.5, "stable_charges": [4, 3, 2, 1, 0, -1, -2, -4], "transition_levels": [{"charges": "+4/+3", "above_valence_band_eV": 0.27, "below_conduction_band_eV": 5.23}, {"charges": "+3/+2", "above_valence_band_eV": 0.52, "below_conduction_band_eV": 4.98}, {"charges": "+2/+1", "above_valence_band_eV": 0.96, "below_conduction_band_eV": 4.53}, {"charges": "+1/0", "above_valence_band_eV": 2.21, "below_conduction_band_eV": 3.29}, {"charges": "0/-1", "above_valence_band_eV": 2.86, "below_conduction_band_eV": 2.63}, {"charges": "-1/-2", "above_valence_band_eV": 3.76, "below_conduction_band_eV": 1.74}, {"charges": "-2/-4", "above_valence_band_eV": 4.41, "below_conduction_band_eV": 1.09}], "formation_energy_with_fermi_level_at_valence_band_top_eV": {"+4": -2.5, "+3": -2.23, "+2": -1.72, "+1": -0.75, "0": 1.46, "-1": 4.32, "-2": 8.08, "-3": 12.7, "-4": 16.89}, "formation_energy_with_fermi_level_in_mid_gap_eV": 1.46, "growth_for_these_energies": {"favours_the_defect": "most", "chemical_potentials_from_elements_at_0_K_eV": {"Ru": 0.0, "Zr": -7.6}, "in_equilibrium_with": ["solid RuO₂ from the Materials Project"]}, "unpaired_electrons": {"+4": 0, "+3": 1, "+2": 2, "+1": 3, "0": 2, "-1": 1, "-2": 0, "-4": 0}, "capture_of_a_carrier": {"charge_before": -1, "captures": "hole", "zero_phonon_line_eV": 2.86, "relaxation_energy_eV": 0.83, "mean_phonon_energy_meV": 64, "huang_rhys_factor": 12.9, "classical_barrier_to_nonradiative_capture_eV": 1.25, "emission_peak_if_radiative_eV": 2.04, "emission_width_at_300_K_eV": 0.59}}, "bader_charges": {"method": "Bader's partition of r²SCAN's density in our DFT code, on VASP's structures and spins, in units of e. They are usually much smaller than formal charges.", "by_the_cell's_charge": {"+4": {"guest": 2.46, "atom_that_it_replaces": 2.69, "nearest_neighbours": [{"element": "O", "count": 6, "mean_charge": -0.99, "in_the_perfect_crystal": -1.35}]}, "+3": {"guest": 2.37, "atom_that_it_replaces": 2.69, "nearest_neighbours": [{"element": "O", "count": 6, "mean_charge": -1.04, "in_the_perfect_crystal": -1.35}]}, "+2": {"guest": 2.24, "atom_that_it_replaces": 2.69, "nearest_neighbours": [{"element": "O", "count": 6, "mean_charge": -1.12, "in_the_perfect_crystal": -1.35}]}, "+1": {"guest": 2.15, "atom_that_it_replaces": 2.69, "nearest_neighbours": [{"element": "O", "count": 6, "mean_charge": -1.18, "in_the_perfect_crystal": -1.35}]}, "0": {"guest": 1.88, "atom_that_it_replaces": 2.69, "nearest_neighbours": [{"element": "O", "count": 6, "mean_charge": -1.23, "in_the_perfect_crystal": -1.35}]}, "−1": {"guest": 1.56, "atom_that_it_replaces": 2.69, "nearest_neighbours": [{"element": "O", "count": 6, "mean_charge": -1.26, "in_the_perfect_crystal": -1.35}]}, "−2": {"guest": 1.18, "atom_that_it_replaces": 2.69, "nearest_neighbours": [{"element": "O", "count": 6, "mean_charge": -1.28, "in_the_perfect_crystal": -1.35}]}, "−4": {"guest": 0.47, "atom_that_it_replaces": 2.69, "nearest_neighbours": [{"element": "O", "count": 4, "mean_charge": -1.28, "in_the_perfect_crystal": -1.35}]}}}, "second_code": {"method": "Our DFT code repeated the stable states in r²SCAN as single points on VASP's structures and spins, with its own PAW files and its own energies of the elements. It then searched each for a lower electronic state, with the spin free and the atoms held. The structures, the band edges, any change in a larger supercell and any hydrogen-like estimate are taken from the first calculation, so those aren't checked.", "levels_above_valence_band": {"(+4/+3)": {"VASP_eV": 0.27, "dft_eV": 0.31, "difference_as_percent_of_the_gap": 0.7}, "(+3/+2)": {"VASP_eV": 0.52, "dft_eV": 0.6, "difference_as_percent_of_the_gap": 1.5}, "(+2/+1)": {"VASP_eV": 0.96, "dft_eV": 0.99, "difference_as_percent_of_the_gap": 0.4}, "(+1/0)": {"VASP_eV": 2.21, "dft_eV": 2.24, "difference_as_percent_of_the_gap": 0.6}, "(0/−1)": {"VASP_eV": 2.86, "dft_eV": 2.9, "difference_as_percent_of_the_gap": 0.7}, "(−1/−2)": {"VASP_eV": 3.76, "dft_eV": 3.81, "difference_as_percent_of_the_gap": 0.8}, "(−2/−4)": {"VASP_eV": 4.41, "dft_eV": 4.38, "difference_as_percent_of_the_gap": -0.4}}, "formation_energy_from_the_elements_in_mid_gap": {"VASP_eV": 9.2, "dft_eV": 9.06, "difference_as_percent": -1.6}, "search_by_charge": {"+4": "It found no state more than 0.05 eV lower.", "+3": "It found no state more than 0.05 eV lower.", "+2": "It found no state more than 0.05 eV lower.", "+1": "It found no state more than 0.05 eV lower.", "0": "It found no state more than 0.05 eV lower.", "−1": "It found no state more than 0.05 eV lower.", "−2": "It found no state more than 0.05 eV lower.", "−4": "It found no state more than 0.05 eV lower."}}, "g0w0": {"method": "Our DFT code ran G₀W₀ from r²SCAN, without spin–orbit coupling, on the host's own cell, with a k-mesh of 3×3×3, and on the defect's closed shells, with the supercell's 96 sites and one k-point. A closed shell's quasiparticle gives the level with the atoms held, and our own code corrects that for the cell's size, taking its charge as a point. VASP's energy of the relaxation that follows is added where an electron leaves, and subtracted where one arrives. A level that takes several electrons at once is the mean of its steps. These levels weren't converged in the cell's size or checked against measurements, and a d or f level can depend strongly on the functional from which G₀W₀ starts.", "host's_gap_eV": 5.74, "levels": {"(−1/−2)": {"r²SCAN's_level_as_percent_of_HSE06's_gap": 68, "G₀W₀'s_level_above_its_valence_band_eV": 3.91, "as_percent_of_its_gap": 68, "steps": [{"from_charge": -2, "to_charge": -1, "G₀W₀'s_level_with_the_atoms_held_eV": 2.96, "r²SCAN's_relaxation_energy_eV": 0.96}]}, "(−2/−4)": {"r²SCAN's_level_as_percent_of_HSE06's_gap": 80, "G₀W₀'s_level_above_its_valence_band_eV": 4.65, "as_percent_of_its_gap": 81, "steps": [{"from_charge": -2, "to_charge": -3, "G₀W₀'s_level_with_the_atoms_held_eV": 5.98, "r²SCAN's_relaxation_energy_eV": 0.97}, {"from_charge": -4, "to_charge": -3, "G₀W₀'s_level_with_the_atoms_held_eV": 3.4, "r²SCAN's_relaxation_energy_eV": 0.9}]}}}}, "HSE06": {"method": {"name": "HSE06 supercell at one k-point, with the atoms relaxed from where r²SCAN left them after a search in PBEsol, and also from where the other hybrid did, and corrected for its size", "program": "Our DFT code, after the semilocal runs in VASP 6.6.1, with our own scripts for the search, the relaxations and the size correction", "known_error": "As it's run here, against 33 measured levels of 4d and 5d metals on a site (21 in Si or Ge), this method was 0.12 eV off on average, or 10% of the gap (32% at worst), and mostly too high, where guessing mid-gap is 26% off. Any that it didn't find in the gap (6) count as at its edge. That passed our mark. The tests of the method as it's run here weren't blind: the calculation, and our rules for which values count, were refined after results on those cases had been seen, though nothing was fitted to them."}, "values": {"host_band_gap_eV": 5.53, "stable_charges": [3, 2, 1, 0, -1, -2, -4], "transition_levels": [{"charges": "+3/+2", "above_valence_band_eV": 0.14, "below_conduction_band_eV": 5.38}, {"charges": "+2/+1", "above_valence_band_eV": 0.81, "below_conduction_band_eV": 4.72}, {"charges": "+1/0", "above_valence_band_eV": 1.98, "below_conduction_band_eV": 3.55}, {"charges": "0/-1", "above_valence_band_eV": 2.72, "below_conduction_band_eV": 2.81}, {"charges": "-1/-2", "above_valence_band_eV": 3.81, "below_conduction_band_eV": 1.72}, {"charges": "-2/-4", "above_valence_band_eV": 4.52, "below_conduction_band_eV": 1.01}], "capture_of_a_carrier": {"charge_before": 0, "captures": "electron", "zero_phonon_line_eV": 2.81, "relaxation_energy_eV": 0.97, "mean_phonon_energy_meV": 71, "huang_rhys_factor": 13.6, "classical_barrier_to_nonradiative_capture_eV": 0.87, "emission_peak_if_radiative_eV": 1.84, "emission_width_at_300_K_eV": 0.66}}}, "DD-RSH-CAM": {"method": {"name": "DD-RSH-CAM supercell at one k-point, with the atoms relaxed from where r²SCAN left them after a search in PBEsol, and also from where the other hybrid did, and corrected for its size", "program": "Our DFT code, after the semilocal runs in VASP 6.6.1, with our own scripts for the search, the relaxations and the size correction", "known_error": "As it's run here, against 31 measured levels of 4d and 5d metals on a site (21 in Si or Ge), this method was 0.17 eV off on average, or 13% of the gap (32% at worst), and mostly too high, where guessing mid-gap is 25% off. Any that it didn't find in the gap (6) count as at its edge. That passed our mark. It gave no value for 2 more. The tests of the method as it's run here weren't blind: the calculation, and our rules for which values count, were refined after results on those cases had been seen, though nothing was fitted to them."}, "values": {"host_band_gap_eV": 6.48, "stable_charges": [4, 3, 2, 1, 0, -1, -2, -4], "transition_levels": [{"charges": "+4/+3", "above_valence_band_eV": 0.3, "below_conduction_band_eV": 6.17}, {"charges": "+3/+2", "above_valence_band_eV": 0.91, "below_conduction_band_eV": 5.57}, {"charges": "+2/+1", "above_valence_band_eV": 1.04, "below_conduction_band_eV": 5.44}, {"charges": "+1/0", "above_valence_band_eV": 2.52, "below_conduction_band_eV": 3.96}, {"charges": "0/-1", "above_valence_band_eV": 3.21, "below_conduction_band_eV": 3.27}, {"charges": "-1/-2", "above_valence_band_eV": 4.45}, {"charges": "-2/-4", "above_valence_band_eV": 5.25, "below_conduction_band_eV": 1.23}], "capture_of_a_carrier": {"charge_before": 0, "captures": "electron", "zero_phonon_line_eV": 3.27, "relaxation_energy_eV": 1.09, "mean_phonon_energy_meV": 73, "huang_rhys_factor": 14.9, "classical_barrier_to_nonradiative_capture_eV": 1.1, "emission_peak_if_radiative_eV": 2.19, "emission_width_at_300_K_eV": 0.7}}}}, "formation_energy_from_the_elements_in_mid_gap": {"about": "The guest comes from its element at 0 K, and any atom that it replaces returns to its own, so no compound limits their chemical potentials. The Fermi level is in the middle of HSE06's gap, and each method has its own lowest charge there. The elements have r²SCAN's structures and magnetic orders in each method, but for weak moments and moves worth under 0.05 eV, and any change that r²SCAN found in a larger supercell is added in each. Unless it's noted otherwise, the r²SCAN and rev-vdW-DF2 values are VASP's, shifted by our DFT code's difference from it on single points in r²SCAN. The HSE06 value comes from the same code and supercells as its levels, with no dispersion forces. The rev-vdW-DF2 value comes from single points in VASP on r²SCAN's structures and spins, at each charge within 0.5 eV of the lowest in r²SCAN. HSE06's and rev-vdW-DF2's formation energies haven't been checked against measurements. The charge in mid-gap is 0 in r²SCAN, −1 in HSE06, 0 in rev-vdW-DF2. HSE06's value rests on elemental Ru and Zr, and a hybrid is poorly suited to a metal with partly filled d bands.", "r²SCAN": {"program": "VASP, shifted towards our DFT code", "charge": 0, "energy_eV": 9.06}, "HSE06": {"program": "our DFT code", "charge": -1, "energy_eV": 8.76, "by_charge_with_fermi_level_at_valence_band_top_eV": {"+3": 5.87, "+2": 6.01, "+1": 6.82, "0": 8.8, "−1": 11.52, "−2": 15.33, "−4": 24.37}}, "rev-vdW-DF2": {"program": "VASP, shifted towards our DFT code", "charge": 0, "energy_eV": 9.03}, "agreement": {"on_the_sign": "they agree", "spread_eV": 0.3, "spread_as_percent_of_the_mean_size": 3}}, "explaining_quantities": {"about": "These are for the first supercell, and the charges that came out stable, except those whose energy is only an estimate. Each functional relaxes from the last one's structure, and stops once it's predicted to gain under 8 meV more (16 in r²SCAN, after its first step), so distances may be a few hundredths of an Å off its own minimum, or still the last one's. One k-point can split bonds that should be equal, by as much as 6% for a soft centre in a narrow gap, and so a splitting of that size doesn't show a real distortion. A guest's move off its site may be false too. Orbitals are Kohn–Sham ones at the supercell's one k-point, which misses the band edges, and count from that functional's own valence-band top with no correction for the cell's charge, so they aren't transition levels. The nearest atoms needn't all be bonded.", "host_band_edges_on_r²SCAN's_structure_with_the_mean_potentials_aligned": {"r²SCAN": {"valence_band_top_eV": 0.0, "conduction_band_bottom_eV": 4.39}, "HSE06": {"valence_band_top_eV": -0.73, "conduction_band_bottom_eV": 4.77}}, "host_static_permittivity_in_r²SCAN_principal_values": [21.9, 27.6, 28.1], "r²SCAN": {"moments_and_shares": "within VASP's atomic spheres", "nearest_atoms_of_the_replaced_atom_Å": {"O": [2.04, 2.13, 2.14, 2.16, 2.16, 2.26, 2.26]}, "by_charge": {"+4": {"nearest_atoms_Å": {"O": [1.74, 1.83, 1.84, 1.87, 1.91, 2.07, 3.0]}, "guest_off_its_site_Å": 0.32, "largest_move_of_a_host_atom_Å": 0.52, "the_cell's_moment_μB": 0, "highest_filled_orbital": {"eV": -0.08, "percent_on_the_guest": 0}, "lowest_empty_orbital": {"eV": 0.12, "percent_on_the_guest": 44}}, "+3": {"nearest_atoms_Å": {"O": [1.74, 1.88, 1.88, 1.93, 1.93, 2.09, 2.91]}, "guest_off_its_site_Å": 0.27, "largest_move_of_a_host_atom_Å": 0.47, "the_cell's_moment_μB": 1, "moment_on_the_guest_μB": 0.7, "highest_filled_orbital": {"eV": -0.09, "percent_on_the_guest": 1}, "lowest_empty_orbital": {"eV": 0.23, "percent_on_the_guest": 45}}, "+2": {"no_atom_moved_in_this_functional": true, "nearest_atoms_Å": {"O": [1.84, 1.93, 1.97, 2.0, 2.04, 2.12, 2.27]}, "guest_off_its_site_Å": 0.09, "largest_move_of_a_host_atom_Å": 0.28, "the_cell's_moment_μB": 2, "moment_on_the_guest_μB": 1.33, "highest_filled_orbital": {"eV": -0.09, "percent_on_the_guest": 8}, "lowest_empty_orbital": {"eV": 1.1, "percent_on_the_guest": 66}}, "+1": {"no_atom_moved_in_this_functional": true, "nearest_atoms_Å": {"O": [1.9, 1.92, 1.96, 2.05, 2.05, 2.89]}, "guest_off_its_site_Å": 0.31, "largest_move_of_a_host_atom_Å": 0.33, "the_cell's_moment_μB": 3, "moment_on_the_guest_μB": 2.09, "highest_filled_orbital": {"eV": 0.21, "percent_on_the_guest": 44}, "lowest_empty_orbital": {"eV": 1.65, "percent_on_the_guest": 73}}, "0": {"no_atom_moved_in_this_functional": true, "nearest_atoms_Å": {"O": [1.92, 1.99, 2.0, 2.05, 2.11, 2.13, 2.87]}, "guest_off_its_site_Å": 0.3, "largest_move_of_a_host_atom_Å": 0.31, "the_cell's_moment_μB": 2, "moment_on_the_guest_μB": 1.53, "highest_filled_orbital": {"eV": 1.56, "percent_on_the_guest": 76}, "lowest_empty_orbital": {"eV": 2.35, "percent_on_the_guest": 76}}, "-1": {"nearest_atoms_Å": {"O": [2.09, 2.09, 2.1, 2.14, 2.18, 2.77]}, "guest_off_its_site_Å": 0.28, "largest_move_of_a_host_atom_Å": 0.25, "the_cell's_moment_μB": 1, "moment_on_the_guest_μB": 0.86, "highest_filled_orbital": {"eV": 1.99, "percent_on_the_guest": 80}, "lowest_empty_orbital": {"eV": 3.16, "percent_on_the_guest": 80}}, "-2": {"nearest_atoms_Å": {"O": [2.09, 2.09, 2.09, 2.2, 2.21, 2.26], "Zr": [2.96]}, "guest_off_its_site_Å": 0.46, "largest_move_of_a_host_atom_Å": 0.36, "the_cell's_moment_μB": 0, "highest_filled_orbital": {"eV": 2.53, "percent_on_the_guest": 83}, "lowest_empty_orbital": {"eV": 4.39, "percent_on_the_guest": 28}}, "-4": {"nearest_atoms_Å": {"O": [2.07, 2.1, 2.1], "Zr": [2.63, 2.78, 2.88]}, "guest_off_its_site_Å": 1.01, "largest_move_of_a_host_atom_Å": 0.64, "the_cell's_moment_μB": 0, "highest_filled_orbital": {"eV": 2.56, "percent_on_the_guest": 80}, "lowest_empty_orbital": {"eV": 4.43, "percent_on_the_guest": 3}}}}, "HSE06": {"moments_and_shares": "Hirshfeld's and Voronoi's, in our DFT code", "nearest_atoms_of_the_replaced_atom_Å": {"O": [2.04, 2.13, 2.13, 2.15, 2.16, 2.26, 2.29]}, "by_charge": {"+3": {"nearest_atoms_Å": {"O": [1.69, 1.85, 1.85, 1.89, 1.89, 2.1, 2.97]}, "guest_off_its_site_Å": 0.29, "largest_move_of_a_host_atom_Å": 0.53, "the_cell's_moment_μB": 1, "moment_on_the_guest_μB": 0.62, "highest_filled_orbital": {"eV": -0.08, "percent_on_the_guest": 0}, "lowest_empty_orbital": {"eV": 1.23, "percent_on_the_guest": 42}}, "+2": {"nearest_atoms_Å": {"O": [1.75, 1.85, 1.87, 1.98, 1.99, 2.11, 2.93]}, "guest_off_its_site_Å": 0.27, "largest_move_of_a_host_atom_Å": 0.46, "the_cell's_moment_μB": 2, "moment_on_the_guest_μB": 1.29, "highest_filled_orbital": {"eV": -0.08, "percent_on_the_guest": 0}, "lowest_empty_orbital": {"eV": 2.0, "percent_on_the_guest": 45}}, "+1": {"nearest_atoms_Å": {"O": [1.87, 1.9, 1.94, 2.04, 2.94]}, "guest_off_its_site_Å": 0.31, "largest_move_of_a_host_atom_Å": 0.35, "the_cell's_moment_μB": 3, "moment_on_the_guest_μB": 2.06, "highest_filled_orbital": {"eV": 0.11, "percent_on_the_guest": 30}, "lowest_empty_orbital": {"eV": 2.92, "percent_on_the_guest": 63}}, "0": {"nearest_atoms_Å": {"O": [1.91, 1.98, 1.99, 2.05, 2.11, 2.12, 2.89]}, "guest_off_its_site_Å": 0.29, "largest_move_of_a_host_atom_Å": 0.32, "the_cell's_moment_μB": 2, "moment_on_the_guest_μB": 1.52, "highest_filled_orbital": {"eV": 1.17, "percent_on_the_guest": 61}, "lowest_empty_orbital": {"eV": 3.64, "percent_on_the_guest": 66}}, "-1": {"nearest_atoms_Å": {"O": [2.0, 2.07, 2.08, 2.09, 2.14, 2.18, 2.82]}, "guest_off_its_site_Å": 0.29, "largest_move_of_a_host_atom_Å": 0.26, "the_cell's_moment_μB": 1, "moment_on_the_guest_μB": 0.84, "highest_filled_orbital": {"eV": 1.78, "percent_on_the_guest": 68}, "lowest_empty_orbital": {"eV": 4.63, "percent_on_the_guest": 67}}, "-2": {"nearest_atoms_Å": {"O": [2.08, 2.08, 2.08, 2.21, 2.22, 2.27], "Zr": [2.97]}, "guest_off_its_site_Å": 0.45, "largest_move_of_a_host_atom_Å": 0.34, "the_cell's_moment_μB": 0, "highest_filled_orbital": {"eV": 2.51, "percent_on_the_guest": 73}, "lowest_empty_orbital": {"eV": 5.6, "percent_on_the_guest": 3}}, "-4": {"nearest_atoms_Å": {"O": [2.06, 2.09, 2.11], "Zr": [2.6, 2.77, 2.87]}, "guest_off_its_site_Å": 1.03, "largest_move_of_a_host_atom_Å": 0.62, "the_cell's_moment_μB": 0, "highest_filled_orbital": {"eV": 2.73, "percent_on_the_guest": 69}, "lowest_empty_orbital": {"eV": 5.57, "percent_on_the_guest": 2}}}}, "DD-RSH-CAM": {"moments_and_shares": "Hirshfeld's and Voronoi's, in our DFT code", "nearest_atoms_of_the_replaced_atom_Å": {"O": [2.04, 2.12, 2.12, 2.13, 2.17, 2.26, 2.32]}, "by_charge": {"+4": {"nearest_atoms_Å": {"O": [1.72, 1.81, 1.81, 1.9, 1.99, 2.06, 3.03]}, "guest_off_its_site_Å": 0.32, "largest_move_of_a_host_atom_Å": 0.51, "the_cell's_moment_μB": 0, "moment_on_the_guest_μB": 0.91, "highest_filled_orbital": {"eV": -0.07, "percent_on_the_guest": 0}, "lowest_empty_orbital": {"eV": 2.56, "percent_on_the_guest": 22}}, "+3": {"nearest_atoms_Å": {"O": [1.77, 1.83, 1.84, 1.86, 2.06, 2.07, 2.9]}, "guest_off_its_site_Å": 0.27, "largest_move_of_a_host_atom_Å": 0.49, "the_cell's_moment_μB": 3, "moment_on_the_guest_μB": 1.21, "highest_filled_orbital": {"eV": -0.08, "percent_on_the_guest": 0}, "lowest_empty_orbital": {"eV": 2.88, "percent_on_the_guest": 47}}, "+2": {"nearest_atoms_Å": {"O": [1.72, 1.83, 1.85, 1.96, 1.97, 2.11, 2.97]}, "guest_off_its_site_Å": 0.27, "largest_move_of_a_host_atom_Å": 0.48, "the_cell's_moment_μB": 2, "moment_on_the_guest_μB": 1.4, "highest_filled_orbital": {"eV": -0.08, "percent_on_the_guest": 0}, "lowest_empty_orbital": {"eV": 2.86, "percent_on_the_guest": 44}}, "+1": {"nearest_atoms_Å": {"O": [1.86, 1.9, 1.95, 2.0, 2.0, 2.04, 3.0]}, "guest_off_its_site_Å": 0.31, "largest_move_of_a_host_atom_Å": 0.38, "the_cell's_moment_μB": 3, "moment_on_the_guest_μB": 2.17, "highest_filled_orbital": {"eV": -0.06, "percent_on_the_guest": 1}, "lowest_empty_orbital": {"eV": 4.09, "percent_on_the_guest": 64}}, "0": {"nearest_atoms_Å": {"O": [1.9, 1.97, 1.98, 2.03, 2.11, 2.11, 2.95]}, "guest_off_its_site_Å": 0.3, "largest_move_of_a_host_atom_Å": 0.34, "the_cell's_moment_μB": 2, "moment_on_the_guest_μB": 1.59, "highest_filled_orbital": {"eV": 1.06, "percent_on_the_guest": 59}, "lowest_empty_orbital": {"eV": 4.84, "percent_on_the_guest": 67}}, "-1": {"nearest_atoms_Å": {"O": [2.0, 2.07, 2.08, 2.1, 2.13, 2.16, 2.87]}, "guest_off_its_site_Å": 0.28, "largest_move_of_a_host_atom_Å": 0.28, "the_cell's_moment_μB": 1, "moment_on_the_guest_μB": 0.87, "highest_filled_orbital": {"eV": 1.58, "percent_on_the_guest": 66}, "lowest_empty_orbital": {"eV": 5.85, "percent_on_the_guest": 65}}, "-2": {"nearest_atoms_Å": {"O": [2.07, 2.08, 2.09, 2.22, 2.23, 2.27], "Zr": [3.0]}, "guest_off_its_site_Å": 0.43, "largest_move_of_a_host_atom_Å": 0.33, "the_cell's_moment_μB": 0, "highest_filled_orbital": {"eV": 2.5, "percent_on_the_guest": 73}, "lowest_empty_orbital": {"eV": 6.56, "percent_on_the_guest": 1}}, "-4": {"nearest_atoms_Å": {"O": [2.06, 2.09, 2.12], "Zr": [2.61, 2.76, 2.88]}, "guest_off_its_site_Å": 1.04, "largest_move_of_a_host_atom_Å": 0.6, "the_cell's_moment_μB": 0, "highest_filled_orbital": {"eV": 2.98, "percent_on_the_guest": 64}, "lowest_empty_orbital": {"eV": 6.52, "percent_on_the_guest": 3}}}}}, "structure": {"host": {"relaxed_in": "r²SCAN", "relaxed_by": "our DFT code", "cell": {"a": 5.286, "b": 5.072, "c": 5.097}, "sites": [["Zr", "4a", 0.0306, 0.2335, 0], ["O", "4a", 0.1342, 0.4323, 0.3583], ["O", "4a", 0.2294, 0.9637, 0.7512]], "starting_structure": "a calculated one from the Materials Project"}, "defect_in_r²SCAN": {"supercell_vectors_Å": [[10.572, 0.0, 0.0], [5.286, -10.144, 0.0], [5.286, 0.0, -10.195]], "the_16_nearest_atoms_from_the_guest_by_charge_Å": {"+4": [["O", -1.08, 1.14, -0.76], ["O", 0.47, -1.26, -1.24], ["O", 0.32, 0.95, 1.54], ["O", -1.35, -0.99, 0.82], ["O", 1.52, 0.87, -0.75], ["O", 1.14, -1.32, 1.11], ["O", -2.17, -1.33, -1.6], ["O", -2.27, 1.62, 1.64], ["Zr", 2.21, -0.06, 2.46], ["Zr", -0.54, -2.44, 2.38], ["Zr", 2.1, -0.04, -2.75], ["O", 0.3, 0.94, -3.35], ["Zr", 2.47, -2.54, -0.08], ["Zr", 2.45, 2.73, -0.14], ["Zr", -0.71, -2.45, -2.71], ["O", -1.15, -3.44, -0.87]], "+3": [["O", -1.05, 1.21, -0.68], ["O", 0.59, -1.28, -1.24], ["O", 0.34, 0.92, 1.61], ["O", 1.56, 0.87, -0.73], ["O", -1.37, -1.02, 0.9], ["O", 1.15, -1.33, 1.13], ["O", -2.08, -1.3, -1.57], ["O", -2.27, 1.65, 1.68], ["Zr", 2.22, -0.06, 2.47], ["Zr", 2.12, -0.05, -2.7], ["Zr", -0.52, -2.42, 2.38], ["O", 0.33, 0.95, -3.35], ["Zr", 2.49, -2.52, -0.07], ["Zr", 2.48, 2.71, -0.1], ["Zr", -0.65, -2.45, -2.67], ["Zr", -0.56, 2.73, 2.47]], "+2": [["O", -0.9, 1.47, -0.63], ["O", 0.44, 0.98, 1.6], ["O", 0.89, -1.27, -1.22], ["O", -1.36, -0.91, 1.15], ["O", 1.64, 0.96, -0.72], ["O", 1.18, -1.31, 1.19], ["O", -1.61, -0.95, -1.3], ["O", -2.17, 1.75, 1.82], ["Zr", 2.29, -0.01, 2.5], ["Zr", 2.26, 0.03, -2.59], ["Zr", -0.39, -2.35, 2.49], ["O", 0.5, 1.03, -3.31], ["Zr", -0.41, -2.37, -2.6], ["Zr", 2.61, -2.39, -0.02], ["O", -0.95, -3.36, -0.78], ["Zr", -2.71, -2.35, -0.06]], "+1": [["O", -1.02, 1.37, -0.82], ["O", 0.3, 0.95, 1.64], ["O", 1.56, 0.88, -0.79], ["O", -1.48, -1.01, 0.94], ["O", 0.67, -1.33, -1.4], ["O", 1.08, -1.37, 1.08], ["O", -2.03, -1.28, -1.6], ["Zr", 2.17, -0.07, 2.41], ["O", -2.32, 1.65, 1.68], ["Zr", -0.54, -2.43, 2.32], ["Zr", 2.07, -0.1, -2.73], ["Zr", 2.42, -2.48, -0.17], ["O", 0.33, 0.92, -3.46], ["Zr", 2.44, 2.67, -0.16], ["Zr", -0.57, 2.7, 2.41], ["Zr", -0.61, -2.44, -2.72]], "0": [["O", -1.02, 1.41, -0.81], ["O", 1.59, 0.87, -0.82], ["O", 0.31, 0.92, 1.75], ["O", 1.05, -1.39, 1.08], ["O", -1.54, -1.04, 0.99], ["O", 0.75, -1.41, -1.42], ["O", -2.0, -1.29, -1.6], ["Zr", 2.14, -0.08, 2.4], ["O", -2.33, 1.64, 1.7], ["Zr", -0.55, -2.43, 2.32], ["Zr", 2.06, -0.12, -2.72], ["Zr", 2.41, -2.48, -0.19], ["Zr", 2.43, 2.64, -0.16], ["O", 0.33, 0.9, -3.46], ["Zr", -0.56, 2.65, 2.41], ["Zr", -0.58, -2.45, -2.7]], "-1": [["O", 0.35, 0.96, 1.74], ["O", -1.04, 1.59, -0.87], ["O", 1.59, 0.98, -0.92], ["O", 1.06, -1.43, 1.12], ["O", -1.56, -1.03, 1.04], ["O", 0.83, -1.41, -1.44], ["O", -1.93, -1.22, -1.57], ["Zr", 2.13, -0.05, 2.38], ["O", -2.3, 1.67, 1.69], ["Zr", -0.53, -2.4, 2.33], ["Zr", 2.42, -2.41, -0.2], ["Zr", 2.08, -0.06, -2.72], ["Zr", 2.44, 2.66, -0.19], ["Zr", -0.53, 2.68, 2.39], ["O", 0.35, 0.95, -3.5], ["Zr", -0.53, -2.4, -2.7]], "-2": [["O", 0.11, 0.89, 1.88], ["O", 1.51, 0.97, -1.07], ["O", 0.93, -1.56, 1.05], ["O", -1.15, 1.62, -0.95], ["O", -1.69, -1.06, 0.94], ["O", 0.7, -1.45, -1.58], ["Zr", 1.93, -0.07, 2.24], ["O", -2.11, -1.27, -1.71], ["Zr", 2.26, -2.41, -0.33], ["Zr", -0.69, -2.42, 2.22], ["O", -2.47, 1.66, 1.6], ["Zr", 1.92, -0.09, -2.85], ["Zr", 2.28, 2.63, -0.3], ["Zr", -0.7, 2.67, 2.3], ["O", 2.83, 1.63, 1.53], ["O", 0.2, 0.93, -3.63]], "-4": [["O", -0.92, 1.76, 0.36], ["O", 1.77, 1.03, 0.28], ["O", 1.24, -1.66, -0.31], ["O", -1.73, -1.14, -0.34], ["Zr", 2.16, -0.02, -1.49], ["Zr", -0.33, -2.3, -1.53], ["Zr", -0.29, 2.48, -1.44], ["O", -1.48, -1.11, 2.27], ["O", 1.32, -1.51, 2.37], ["O", 0.8, 1.28, -2.76], ["Zr", -2.94, -0.02, -1.57], ["O", -1.38, -0.97, -2.9], ["O", 1.22, -1.36, -2.9], ["O", 0.51, 0.93, 3.33], ["O", -2.09, 1.7, -2.25], ["O", -0.87, -3.43, 0.27]]}}}, "notes": {"on all the methods": ["Charges from +4 to −4 were calculated, in a supercell of 96 atoms whose images lie 10.6 Å apart. There, at one mean-value k-point, away from Γ, VASP relaxed 186 defect structures with PBEsol, and then, with r²SCAN, the best at each charge that the defect held. A relaxation stops, often at its first step in the second functional, once it is predicted to gain under 4 meV more in the first or 8 meV in the second (16 after its first step), and that gain is counted. One that runs out of steps may have up to 50 meV left. The size correction (after Kumagai and Oba) uses a static permittivity of 22 to 28 by axis. Of the structures in PBEsol, 68 began from random distortions, at charges of +4, +3, +2, +1, 0, −1, −2, −3 and −4. Where PBEsol left other forms near the best there, the lowest few were relaxed in r²SCAN too. Last, twelve in PBEsol began from the best structure of a nearby charge. That stage, with its finds carried to nearby charges, lowered the first supercell's own state by 0.13 eV at −3.", "With r²SCAN, VASP also ran the states that are stable or nearly so in a larger supercell, of 192 atoms whose images lie 14.4 Å apart, but at a charge of +4, a filled level lies too near an empty one there to be sure that it holds its electrons. So they all keep the first cell's energies, of which that state's is less sure than usual.", "Only the nearest neighbours are listed, so longer bonds may be left out.", "Every value leaves out spin–orbit coupling, which in r²SCAN hardly changes the host's gap.", "The host was relaxed with its symmetry kept. On a coarser k-mesh that both codes took, VASP's gap with the supercell's PAW files differs from our DFT code's in HSE06 by +0.004 eV (+0.1%), and in DD-RSH-CAM by +0.013 eV (+0.2%).", "DD-RSH-CAM's share of exact exchange comes from the electronic permittivity in r²SCAN, and wasn't made self-consistent. Fitted to the screening in the random-phase approximation on r²SCAN's bands, its inverse range is 1.49 Å⁻¹.", "The search can still miss a lower structure. In 91 settled defects of a random sample, twelve further random starting structures at each charge that they held lowered the least energy at some Fermi level by over 0.1 eV in 11, in r²SCAN's first supercell. The median of those falls was 0.4 eV (17% of the gap), and the largest 1.9 eV. Counting unstable charges too, 27 of 424 states fell by over 0.1 eV. This record's values include no such further random structures.", "At a charge of −3, the stage with random starts replaced the search's earlier state, for a gain of under 0.5 eV. That earlier state didn't go on to any larger supercell or hybrid, where it could be the lower. ", "To scale any error here, 0.1 eV is 1.8% of this crystal's gap in HSE06. The tests and other runs of ours that the methods' notes cite mostly used earlier builds of the programs."], "on r²SCAN": ["Aligned by the mean electrostatic potential, HSE06's valence-band top lies 0.73 eV below r²SCAN's, and its conduction-band bottom 0.38 eV above r²SCAN's, whose gap is 4.39 eV with the supercell's settings. Unless it is said below, a deep level stays put while those edges move, so its depth changes by that edge's shift.", "The level (−2/−4) takes more than one electron at once (negative U), and there the charge −3 lies 0.21 eV higher.", "At a charge of −2, it has 6 O at 2.09 to 2.26 Å, where Zr had 7 O at 2.04 to 2.27 Å (of which 1 O is now 2.99 Å away), and lies 0.5 Å off the site. At a charge of 0, with two unpaired electrons and 80% of the atoms' spin on one Ru, it has 6 O at 1.92 to 2.13 Å, where Zr had 7 O at 2.04 to 2.27 Å (of which 1 O is now 2.87 Å away), and lies 0.3 Å off the site. At a charge of +1, with three unpaired electrons and 74% of the atoms' spin on one Ru, it has 6 O at 1.90 to 2.05 Å, where Zr had 7 O at 2.04 to 2.27 Å (of which 1 O is now 2.89 Å away), and lies 0.3 Å off the site.", "At a charge of −1 the defect can capture a hole from the valence-band top, which frees 2.86 eV. The atoms then move, by 1.8 amu^½ Å in mass-weighted distance, and give 0.83 eV to phonons, so the emission peaks at 2.04 eV. Of that relaxation, 0.30 eV is the correction for the cell's size, mostly for the ions' polarisation beyond it. The motion and its forces are only those within the cell. By the forces that set off that motion, the phonons' mean energy is 64 meV, and so the Huang–Rhys factor is 13. That makes the band 0.54 eV wide at half its height in the cold, and 0.59 eV at 300 K. The two states' parabolas cross 1.3 eV up, which is the classical barrier to capture without light. Any error in HSE06's gap passes into these energies. Stiff modes rule the phonons' mean energy, so the Huang–Rhys factor is a lower bound. This isn't the light of a transition within Ru's own d or f shells, which wasn't calculated. The hole is taken from its band's edge, though by this method it first traps itself in this crystal, by 0.52 eV, which would lower the zero-phonon line by as much. In our tests of an earlier version of this method in GaN, emission peaks were 0.15 to 0.9 eV too low, or 4 to 26% of its gap.", "Where Ru has a partly filled d or f shell, its levels are less sure, since r²SCAN misplaces such a shell. That near the valence-band top, and at so high a charge, (+4/+3) may not lie in the gap at all, given the error of the correction for the cell's size.", "O₂ is taken as no richer than at 1000 K and 1 bar, and all else is at 0 K. With the Fermi level less than 0.86 eV above the valence-band top, or less than 1.46 eV below the conduction-band bottom, its energy is below zero, so it would form until it had pushed the Fermi level back.", "The level (+4/+3) lies inside r²SCAN's own valence band, and would leave the gap if it moved with that edge to HSE06's. The level (+3/+2) lies inside r²SCAN's own valence band, and would leave the gap if it moved with that edge to HSE06's. By this method, the last hole at a charge of +4 and +3 is bound hardly more deeply, if at all, than one that traps itself in the perfect crystal, which gains 0.52 eV with its self-interaction avoided. So it may belong or pass to the host, and those charges may not be stable. Its structure at a charge of +4, +3 and +2 isn't described here, and may differ by bonds that are broken or made. HSE06 often makes so wide a gap too narrow, by a few tenths of an eV or, in the widest, by over 2 eV, so levels may lie further from one edge or both than is given, and one just inside the true gap may be missed. The edges' error also passes into the formation energies of charged states, and of those with a shallow or localised carrier.", "The chemical potentials rest on energies at 0 K in r²SCAN, by our DFT code, of the elements, the host and any competing phases, each relaxed within its symmetry and searched for lower magnetic states in small cells. Those phases were picked from lists of known and predicted crystals by earlier calculations and learned potentials' estimates, so one may have been missed. Unmeasured cells that seem to be only the host with a little of the guest weren't counted.", "The formation energy depends only on the difference between the two chemical potentials, and other pairs may give the same."], "on HSE06": ["Our DFT code then relaxed the perfect cell and 14 of the defect's structures in HSE06, on the same lattice. The perfect cell's atoms moved by up to 0.02 Å, which gained 0.05 eV, and the defect's structures were given the same moves beforehand. The valence-band top and the gap of 5.53 eV are HSE06's by our DFT code for the crystal's own cell, whose atoms were relaxed likewise, but on a k-mesh and with its symmetry kept. That widened the gap by 0.03 eV.", "At each structure's end our DFT code searched for a lower electronic state, with the net spin free. The atoms were held in that search, so it can miss a state that is lower only once they have moved. For the states that count it found none more than 0.03 eV lower.", "At a charge of +4 the defect was also relaxed from the structure and spin that it has in DD-RSH-CAM, which gave the state that counts, whose gain on relaxing is from there. At a charge of +3 the defect was also relaxed from the structure and spin that it has in DD-RSH-CAM, which gave no clearly lower state that it holds tightly. At a charge of +2 the defect was also relaxed from the structure and spin that it has in DD-RSH-CAM, which gave the state that counts, whose gain on relaxing is from there. At a charge of −3 the defect was also relaxed from the structure and spin that it has in DD-RSH-CAM, which gave no clearly lower state that it holds tightly.", "As the Fermi level rises through the gap, the defect's charge goes from +3 to +2, then +1, then 0, then −1, then −2, then −4. (+3/+2) lies 0.14 eV above the valence-band top and 5.38 eV below the conduction-band bottom. (+2/+1) lies 0.81 eV above the valence-band top and 4.72 eV below the conduction-band bottom. (+1/0) lies 1.98 eV above the valence-band top and 3.55 eV below the conduction-band bottom. (0/−1) lies 2.72 eV above the valence-band top and 2.81 eV below the conduction-band bottom. (−1/−2) lies 3.81 eV above the valence-band top and 1.72 eV below the conduction-band bottom. (−2/−4) lies 4.52 eV above the valence-band top and 1.01 eV below the conduction-band bottom. It takes more than one electron at once (negative U), and there the charge −3 lies 0.34 eV higher.", "Counting from the valence-band top, the study from r²SCAN's energies, in HSE06's gap of 5.50 eV on r²SCAN's structure, has (+4/+3) at 0.27 eV; (+3/+2) at 0.52 eV; (+2/+1) at 0.96 eV; (+1/0) at 2.21 eV; (0/−1) at 2.86 eV; (−1/−2) at 3.76 eV; (−2/−4) at 4.41 eV.", "At a charge of −2, it has 6 O at 2.08 to 2.27 Å, where Zr had 7 O at 2.04 to 2.29 Å (of which 1 O is now 3.03 Å away), and lies 0.4 Å off the site. At a charge of −1, with one unpaired electron and 83% of the atoms' spin on one Ru, it has 6 O at 2.00 to 2.18 Å, where Zr had 7 O at 2.04 to 2.29 Å (of which 1 O is now 2.82 Å away), and lies 0.3 Å off the site. At a charge of 0, with two unpaired electrons and 76% of the atoms' spin on one Ru, it has 6 O at 1.91 to 2.12 Å, where Zr had 7 O at 2.04 to 2.29 Å (of which 1 O is now 2.89 Å away), and lies 0.3 Å off the site. At a charge of +1, with three unpaired electrons and 69% of the atoms' spin on one Ru, it has 6 O at 1.87 to 2.04 Å, where Zr had 7 O at 2.04 to 2.29 Å (of which 1 O is now 2.94 Å away), and lies 0.3 Å off the site.", "The defect's own relaxation in HSE06 gained 0.29 eV at +4, 0.12 eV at +3, 0.04 eV at +2, 0.03 eV at +1, 0.01 eV at 0, 0.01 eV at −1, 0.02 eV at −2, 0.04 eV at −3 and 0.03 eV at −4.", "At a charge of 0 the defect can capture an electron from the conduction-band bottom, which frees 2.81 eV. The atoms then move, by 1.8 amu^½ Å in mass-weighted distance, and give 0.97 eV to phonons, so the emission peaks at 1.84 eV. Of that relaxation, 0.31 eV is the correction for the cell's size, mostly for the ions' polarisation beyond it. The motion and its forces are only those within the cell. By the forces that set off that motion, the phonons' mean energy is 71 meV, and so the Huang–Rhys factor is 14. That makes the band 0.62 eV wide at half its height in the cold, and 0.66 eV at 300 K. The two states' parabolas cross 0.87 eV up, which is the classical barrier to capture without light. Any error in HSE06's gap passes into these energies. Stiff modes rule the phonons' mean energy, so the Huang–Rhys factor is a lower bound. This isn't the light of a transition within Ru's own d or f shells, which wasn't calculated. This hybrid's light, as it's calculated here, wasn't checked against measurement.", "Where Ru has a partly filled d or f shell, its levels are less sure, since its starting structures and spins come from semilocal functionals, and a hybrid too can misplace such a shell. That near the valence-band top, and at so high a charge, (+3/+2) may not lie in the gap at all, given the error of the correction for the cell's size.", "In the study in r²SCAN, the last hole at a charge of +3 is bound hardly more deeply, if at all, than one that traps itself in the perfect crystal, which gains 0.52 eV with its self-interaction avoided. So it may belong or pass to the host, and that charge may not be stable. HSE06 often makes so wide a gap too narrow, by a few tenths of an eV or, in the widest, by over 2 eV, so levels may lie further from one edge or both than is given, and one just inside the true gap may be missed."], "on DD-RSH-CAM": ["Our DFT code then relaxed the perfect cell and 13 of the defect's structures in DD-RSH-CAM, on the same lattice. The perfect cell's atoms moved by up to 0.06 Å, which gained 0.20 eV, and the defect's structures were given the same moves beforehand. The valence-band top and the gap of 6.48 eV are DD-RSH-CAM's by our DFT code for the crystal's own cell, whose atoms were relaxed likewise, but on a k-mesh and with its symmetry kept. That widened the gap by 0.08 eV. DD-RSH-CAM's share of exact exchange falls from 100% at short range to 20% at long range, which is the inverse of the crystal's electronic permittivity, and is half way between at 0.3 Å. Where a band edge is made of d levels whose shell isn't full, DD-RSH-CAM's gap can be far too wide: by 1 to 3 eV in the monoxides from MnO to NiO (Liu et al., 2020, J. Phys.: Condens. Matter 32, 015502). In our tests it is 0.7 eV too wide in TiO₂, whose shell is empty, and in LiCoO₂, whose cobalt has no moment, it is 6.5 eV where HSE06 gives 4.2.", "At each structure's end our DFT code searched for a lower electronic state, with the net spin free. The atoms were held in that search, so it can miss a state that is lower only once they have moved. At a charge of +4 the state that counts is that search's, with opposed moments and no net spin, and lies 0.78 eV below the state with no net spin from which the search began, which is part of its gain on relaxing. At a charge of +3 the state that counts is that search's, with three unpaired electrons, and lies 0.45 eV below the state with one unpaired electron from which the search began, which is part of its gain on relaxing.", "At a charge of +4 the defect was also relaxed from the structure and spin that it has in HSE06, which gave no clearly lower state that it holds tightly. At a charge of +3 the defect was also relaxed from the structure and spin that it has in HSE06, which gave no clearly lower state that it holds tightly. At a charge of +2 the defect was also relaxed from the structure and spin that it has in HSE06, which gave no clearly lower state that it holds tightly.", "It takes more than one electron at once (negative U), and there the charge −3 lies 0.33 eV higher.", "Counting from the valence-band top, the study from r²SCAN's energies, in HSE06's gap of 5.5 eV, has (+4/+3) at 0.27 eV; (+3/+2) at 0.52 eV; (+2/+1) at 0.96 eV; (+1/0) at 2.21 eV; (0/−1) at 2.86 eV; (−1/−2) at 3.76 eV; (−2/−4) at 4.41 eV. That puts (+4/+3) 5.23 eV, (+3/+2) 4.98 eV, (+2/+1) 4.53 eV, (+1/0) 3.29 eV, (0/−1) 2.63 eV, (−1/−2) 1.73 eV and (−2/−4) 1.09 eV below HSE06's conduction-band bottom.", "At a charge of −2, it has 6 O at 2.07 to 2.27 Å, where Zr had 7 O at 2.03 to 2.33 Å (of which 1 O is now 3.05 Å away), and lies 0.4 Å off the site. At a charge of −1, with one unpaired electron and 86% of the atoms' spin on one Ru, it has 6 O at 2.00 to 2.16 Å, where Zr had 7 O at 2.03 to 2.33 Å (of which 1 O is now 2.87 Å away), and lies 0.3 Å off the site. At a charge of 0, with two unpaired electrons and 79% of the atoms' spin on one Ru, it has 6 O at 1.90 to 2.11 Å, where Zr had 7 O at 2.03 to 2.33 Å (of which 1 O is now 2.95 Å away), and lies 0.3 Å off the site. At a charge of +1, with three unpaired electrons and 72% of the atoms' spin on one Ru, it has 6 O at 1.86 to 2.04 Å, where Zr had 7 O at 2.03 to 2.33 Å (of which 1 O is now 3.00 Å away), and lies 0.3 Å off the site.", "The defect's own relaxation in DD-RSH-CAM gained 1.24 eV at +4, 0.67 eV at +3, 0.45 eV at +2, 0.08 eV at +1, 0.04 eV at 0, 0.03 eV at −1, 0.07 eV at −2, 0.13 eV at −3 and 0.14 eV at −4.", "At a charge of 0 the defect can capture an electron from the conduction-band bottom, which frees 3.27 eV. The atoms then move, by 1.9 amu^½ Å in mass-weighted distance, and give 1.09 eV to phonons, so the emission peaks at 2.19 eV. Of that relaxation, 0.33 eV is the correction for the cell's size, mostly for the ions' polarisation beyond it. The motion and its forces are only those within the cell. By the forces that set off that motion, the phonons' mean energy is 73 meV, and so the Huang–Rhys factor is 15. That makes the band 0.66 eV wide at half its height in the cold, and 0.70 eV at 300 K. The two states' parabolas cross 1.1 eV up, which is the classical barrier to capture without light. Any error in DD-RSH-CAM's gap passes into these energies. Stiff modes rule the phonons' mean energy, so the Huang–Rhys factor is a lower bound. This isn't the light of a transition within Ru's own d or f shells, which wasn't calculated. This hybrid's light, as it's calculated here, wasn't checked against measurement.", "Where Ru has a partly filled d or f shell, its levels are less sure, since its starting structures and spins come from semilocal functionals, and a hybrid too can misplace such a shell.", "The charge +2 is stable by only 0.07 eV, which is within this method's error, so it may not be stable at all. In the study in r²SCAN, the last hole at a charge of +4 and +3 is bound hardly more deeply, if at all, than one that traps itself in the perfect crystal, which gains 0.52 eV with its self-interaction avoided. So it may belong or pass to the host, and those charges may not be stable.", "The search can miss holes that are trapped on separate anions, and the hybrid was given a further start for them only where its notes say so, on one choice of atoms. So a state with several holes may lie lower than any here, by some tenths of an eV or more, which would move or add levels on the valence band's side."]}, "run_times": ["HSE06 single point, with a search for lower states, in our DFT code, 2 runs (96 atoms): 512 to 3,508 s each on 8 vCPUs (AMD EPYC, Intel Xeon).", "HSE06 relaxation, with a search for lower states, in our DFT code, 15 runs (96 atoms): 405 to 5,712 s each on 8 vCPUs (AMD EPYC, Intel Xeon).", "HSE06 band edges of the host in our DFT code (12 atoms): 16 s on 16 vCPUs (AMD EPYC).", "HSE06 relaxation of the host's own cell in our DFT code (12 atoms): 37 s on 8 vCPUs (AMD EPYC).", "HSE06 band edges of the host in our DFT code (12 atoms): 73 s on 8 vCPUs (Intel Xeon).", "DD-RSH-CAM single point, with a search for lower states, in our DFT code, 2 runs (96 atoms): 825 to 1,834 s each on 8 vCPUs (AMD EPYC).", "DD-RSH-CAM relaxation, with a search for lower states, in our DFT code, 14 runs (96 atoms): 855 to 11,883 s each on 8 vCPUs (AMD EPYC, Intel Xeon).", "DD-RSH-CAM band edges of the host in our DFT code (12 atoms): 26 s on 16 vCPUs (AMD EPYC).", "DD-RSH-CAM relaxation of the host's own cell in our DFT code (12 atoms): 79 s on 8 vCPUs (AMD EPYC).", "DD-RSH-CAM band edges of the host in our DFT code (12 atoms): 36 s on 8 vCPUs (AMD EPYC).", "HSE06 single point of a reference in our DFT code, 2 runs (2 atoms): 41 to 45 s each on 8 vCPUs (AMD EPYC).", "r²SCAN single point, with a search for lower states, in our DFT code, 9 runs (96 atoms): 78 to 468 s each on 8 vCPUs (AMD EPYC, Intel Xeon).", "r²SCAN single point of a reference in our DFT code, 2 runs (2 atoms): 8 to 10 s each on 8 vCPUs (AMD EPYC).", "G₀W₀ of the host in our DFT code (12 atoms): 18 s on 16 vCPUs (AMD EPYC).", "G₀W₀ of a doped supercell in our DFT code, 2 runs (96 atoms): 130 to 132 s each on 16 vCPUs (AMD EPYC)."]}